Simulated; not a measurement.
{"material": "Mo(110) on YTaO₄(−111) (M′-fergusonite structure)", "family": "metal films on oxides and halides", "design": {"metal": "Mo(110)", "substrate": "YTaO4(-111)"}, "interface": "Mo(110) on YTaO₄(−111) (M′-fergusonite structure)", "metal_structure": "bcc", "model": "A clean film on a clean face, at 0 K. It is strained to a common cell with at least six of its atoms to a layer, and never to a smaller one or a multiple of that, even where the two lattices match, so it usually meets the face at many different sites. The work of adhesion is the work to part them, or twice the metal's surface energy if that is less. The contact angle follows from it by the Young–Dupré equation.", "method": "r²SCAN+rVV10 with PAW at 450 eV, in the DFT code. The learned potential PET-MAD searched for the face's reconstruction and the film's placing, and DFT relaxed the lowest that it found, with the ceramic's lower half held and the film's outer layers rigid. There is no dipole correction. Each material's crystal and surface energy, and an insulator's band edges, were calculated once beforehand, and aren't among this design's timed runs.", "check_against_measurements": {"summary": "The work of adhesion was compared with published wetting, mostly read at second hand (Harding 1970, Ogino 1973, Li 1992, Gladkikh 2015, and others). Nearly all is of liquid drops, whose works were divided by 0.78, the median ratio of the liquids' measured tensions to the calculated surface energies. On 46 pairs, changes were 0.73 J/m² off, against 0.84 for predicting none, but changes of substrate alone were no better than predicting none, and Fe, Co and Ni on silica came out about 1 J/m² too low. So the least change is supported only for a change of metal. A single contact angle, fitted to all pairs, does better, at 0.60. Pairs that reacted in the laboratory were left out, though some are allowed here, such as Ti on MgO. The angle was not scored, and the height and the barrier are unchecked. Three pairs that were found later, on Y₂O₃ and BaTiO₃, were missed by 0.4 to 0.6 J/m², and leave those figures nearly as they are. Only 16 of the listed crystals were compared, so the rest are unchecked, as are films of Sb, Bi and compounds.", "properties": {"work of adhesion": {"bar": "missed, with an error in a change of 0.73 J/m² where at most 0.45 was allowed, and 73% of signs right where 80% were needed", "least_change_taken_as_resolved": "0.8 J/m²"}}, "failed": {"a work of adhesion's change between two substrates": "an error in a change of 0.68 J/m², against a bar of 0.45 and 0.60 for predicting no change"}}, "warnings": ["There is no Hubbard U, and no spin unless the metal is a magnet, so electrons that pass to the oxide's cations are poorly described."], "work_of_adhesion_J_per_m2": 1.83, "work_to_part_J_per_m2": 1.83, "work_to_part_before_sides_relax_J_per_m2": 3.13, "work_to_part_by_PET_MAD_J_per_m2": 1.23, "given_back_as_sides_relax_J_per_m2": {"film": 0.16, "ceramic": 1.14}, "contact_angle_degrees": 117, "metal_surface_energy_J_per_m2": 3.37, "ceramic_surface_energy_mean_of_both_faces_J_per_m2": 1.17, "first_layer_above_highest_ceramic_atom_angstrom": 1.41, "first_layer_to_nearest_ceramic_atom": {"Mo–O": {"least_angstrom": 2.06, "mean_angstrom": 2.28, "film_atoms": 13, "film_atoms_near_the_least": 11, "near_means_within_angstrom": 0.35}, "Mo–Ta": {"least_angstrom": 2.67, "mean_angstrom": 3.41, "film_atoms": 13, "film_atoms_near_the_least": 2, "near_means_within_angstrom": 0.35}, "Mo–Y": {"least_angstrom": 3.05, "mean_angstrom": 3.51, "film_atoms": 13, "film_atoms_near_the_least": 5, "near_means_within_angstrom": 0.35}}, "in_the_top_angstrom_of_a_cell_of_the_bare_face": "4 O", "area_angstrom2": 92.4, "film_principal_strains": [0.054, -0.0348], "angle_as_laid_between_film_shortest_in_plane_bond_and_face_shortest_repeat_degrees": 21.2, "k_mesh": [4, 2, 1], "electron_barrier_with_HSE06_edges_eV": 1.44, "ceramic_HSE06_gap_on_its_mesh_eV": 5.75, "barrier_range_over_the_middle_atoms_eV": 0.52, "barrier_definition": "The bulk's HSE06 conduction edge, lined up on the electrostatic potential at the slab's middle atoms, less the slab's r²SCAN+rVV10 Fermi level. The range is the span of those atoms' line-ups. That span is between single sites of a thin, relaxed slab, and isn't the mean's error. In 173 test designs the innermost atoms alone moved the mean by at most about 0.25 eV.", "bulk_HSE06_and_r2SCAN_edges_seconds_on_16_CPUs": 59, "crystals": ["YTaO₄ is indexed in P2/c, with a = 5.103 Å, b = 5.430 Å, c = 5.291 Å, β = 96.4°, as DFT relaxed it. It started from the Crystallography Open Database's entry 1535553, which PET-MAD relaxed first."], "structure_relaxed_by_PET_MAD": {"cell_angstrom": [[6.927, 0.0, 0.0], [-0.283, 13.339, 0.0], [0.0, 0.0, 27.977]], "elements": ["O", "O", "O", "O", "O", "O", "O", "O", "Ta", "Ta", "Y", "Y", "Y", "Y", "Ta", "Ta", "O", "O", "O", "O", "O", "O", "O", "O", "O", "O", "O", "O", "O", "O", "O", "O", "Ta", "Ta", "Y", "Y", "Y", "Y", "Ta", "Ta", "O", "O", "O", "O", "O", "O", "O", "O", "O", "O", "O", "O", "O", "O", "O", "O", "Ta", "Ta", "Y", "Y", "Y", "Y", "Ta", "Ta", "O", "O", "O", "O", "O", "O", "O", "O", "Mo", "Mo", "Mo", "Mo", "Mo", "Mo", "Mo", "Mo", "Mo", "Mo", "Mo", "Mo", "Mo", "Mo", "Mo", "Mo", "Mo", "Mo", "Mo", "Mo", "Mo", "Mo", "Mo", "Mo", "Mo", "Mo", "Mo", "Mo", "Mo", "Mo", "Mo", "Mo", "Mo", "Mo", "Mo", "Mo", "Mo", "Mo", "Mo", "Mo", "Mo", "Mo", "Mo", "Mo", "Mo", "Mo", "Mo", "Mo", "Mo", "Mo", "Mo", "Mo"], "positions_angstrom": [[5.484, 6.025, 5.5], [1.879, 12.694, 5.5], [2.38, 6.428, 5.918], [5.703, 13.097, 5.918], [4.481, 2.156, 5.817], [0.876, 8.826, 5.817], [0.356, 2.596, 6.27], [3.678, 9.265, 6.27], [4.143, 5.379, 6.612], [0.538, 12.049, 6.612], [2.456, 1.751, 6.638], [5.778, 8.42, 6.638], [0.614, 4.918, 6.705], [3.937, 11.588, 6.705], [5.84, 1.455, 6.784], [2.235, 8.125, 6.784], [2.725, 4.014, 6.606], [6.047, 10.684, 6.606], [5.454, 4.443, 7.593], [1.849, 11.113, 7.593], [0.782, 0.296, 7.666], [4.104, 6.965, 7.666], [4.092, 0.344, 7.735], [0.487, 7.014, 7.735], [5.765, 1.886, 8.756], [2.16, 8.555, 8.756], [2.425, 2.093, 8.892], [5.747, 8.762, 8.892], [0.94, 4.472, 8.924], [4.262, 11.142, 8.924], [3.652, 4.917, 9.601], [0.047, 11.587, 9.601], [4.082, 0.858, 9.661], [0.477, 7.528, 9.661], [5.743, 4.022, 9.783], [2.138, 10.692, 9.783], [0.618, 0.554, 9.878], [3.941, 7.224, 9.878], [2.295, 3.728, 9.958], [5.611, 10.398, 9.985], [6.039, 6.322, 10.077], [2.446, 12.996, 10.133], [5.438, 0.126, 10.76], [1.85, 6.772, 10.688], [3.98, 2.499, 10.763], [0.376, 9.21, 10.734], [0.54, 2.642, 10.889], [3.788, 9.319, 10.923], [2.21, 4.198, 11.858], [5.457, 10.824, 11.919], [5.716, 4.27, 12.168], [2.003, 10.948, 12.284], [1.019, 0.049, 12.234], [4.248, 6.713, 12.197], [3.788, 0.66, 13.357], [-0.053, 7.255, 12.786], [0.527, 3.194, 12.76], [3.65, 9.796, 12.811], [2.134, 6.322, 12.893], [5.587, 12.997, 12.976], [4.023, 2.894, 13.028], [0.197, 9.475, 12.999], [5.599, 5.968, 13.288], [2.115, 12.71, 13.34], [6.192, 1.921, 13.443], [2.298, 8.542, 13.383], [1.942, 2.558, 13.805], [4.994, 9.043, 13.893], [0.553, 4.922, 13.71], [3.817, 11.489, 13.913], [3.91, 4.914, 14.129], [-0.264, 11.524, 14.403], [4.873, 3.974, 15.894], [7.476, 4.971, 15.786], [5.988, 7.0, 16.004], [10.201, 5.98, 15.895], [8.695, 8.12, 15.781], [7.064, 10.152, 16.013], [5.198, 12.023, 15.88], [4.349, 8.995, 15.906], [9.655, 11.137, 15.835], [7.823, 12.992, 15.747], [6.091, 15.188, 15.721], [10.439, 14.168, 15.794], [9.029, 2.715, 15.859], [4.354, 2.364, 17.986], [7.005, 3.384, 17.994], [5.405, 5.436, 18.028], [9.644, 4.418, 17.987], [8.081, 6.484, 18.026], [6.454, 8.546, 18.079], [4.773, 10.573, 18.036], [10.699, 7.504, 18.046], [9.086, 9.538, 18.034], [7.41, 11.608, 18.064], [5.711, 13.662, 17.956], [10.001, 12.643, 17.996], [8.338, 14.677, 17.994], [4.894, 3.906, 20.254], [7.536, 4.932, 20.254], [5.894, 6.984, 20.254], [10.179, 5.958, 20.254], [8.537, 8.01, 20.254], [6.894, 10.062, 20.254], [5.252, 12.115, 20.254], [4.252, 9.036, 20.254], [9.537, 11.089, 20.254], [7.895, 13.141, 20.254], [6.253, 15.193, 20.254], [10.538, 14.167, 20.254], [9.178, 2.88, 20.254], [4.393, 2.367, 22.477], [7.036, 3.393, 22.477], [5.394, 5.445, 22.477], [9.678, 4.419, 22.477], [8.036, 6.471, 22.477], [6.394, 8.523, 22.477], [4.752, 10.576, 22.477], [10.679, 7.497, 22.477], [9.037, 9.55, 22.477], [7.395, 11.602, 22.477], [5.753, 13.654, 22.477], [10.037, 12.628, 22.477], [8.395, 14.68, 22.477]]}, "structure_relaxed_by_DFT": {"cell_angstrom": [[6.927, 0.0, 0.0], [-0.283, 13.339, 0.0], [0.0, 0.0, 27.977]], "elements": ["O", "O", "O", "O", "O", "O", "O", "O", "Ta", "Ta", "Y", "Y", "Y", "Y", "Ta", "Ta", "O", "O", "O", "O", "O", "O", "O", "O", "O", "O", "O", "O", "O", "O", "O", "O", "Ta", "Ta", "Y", "Y", "Y", "Y", "Ta", "Ta", "O", "O", "O", "O", "O", "O", "O", "O", "O", "O", "O", "O", "O", "O", "O", "O", "Ta", "Ta", "Y", "Y", "Y", "Y", "Ta", "Ta", "O", "O", "O", "O", "O", "O", "O", "O", "Mo", "Mo", "Mo", "Mo", "Mo", "Mo", "Mo", "Mo", "Mo", "Mo", "Mo", "Mo", "Mo", "Mo", "Mo", "Mo", "Mo", "Mo", "Mo", "Mo", "Mo", "Mo", "Mo", "Mo", "Mo", "Mo", "Mo", "Mo", "Mo", "Mo", "Mo", "Mo", "Mo", "Mo", "Mo", "Mo", "Mo", "Mo", "Mo", "Mo", "Mo", "Mo", "Mo", "Mo", "Mo", "Mo", "Mo", "Mo", "Mo", "Mo", "Mo", "Mo"], "positions_angstrom": [[5.484, 6.025, 5.5], [1.879, 12.694, 5.5], [2.38, 6.428, 5.918], [5.703, 13.097, 5.918], [4.481, 2.156, 5.817], [0.876, 8.826, 5.817], [0.356, 2.596, 6.27], [3.678, 9.265, 6.27], [4.143, 5.379, 6.612], [0.538, 12.049, 6.612], [2.456, 1.751, 6.638], [5.778, 8.42, 6.638], [0.614, 4.918, 6.705], [3.937, 11.588, 6.705], [5.84, 1.455, 6.784], [2.235, 8.125, 6.784], [2.725, 4.014, 6.606], [6.047, 10.684, 6.606], [5.454, 4.443, 7.593], [1.849, 11.113, 7.593], [0.782, 0.296, 7.666], [4.104, 6.965, 7.666], [4.092, 0.344, 7.735], [0.487, 7.014, 7.735], [5.765, 1.886, 8.756], [2.16, 8.555, 8.756], [2.425, 2.093, 8.892], [5.747, 8.762, 8.892], [0.94, 4.472, 8.924], [4.262, 11.142, 8.924], [3.652, 4.917, 9.601], [0.047, 11.587, 9.601], [4.082, 0.858, 9.661], [0.477, 7.528, 9.661], [5.743, 4.022, 9.783], [2.138, 10.692, 9.783], [0.618, 0.554, 9.878], [3.941, 7.224, 9.878], [2.286, 3.724, 9.976], [5.606, 10.393, 10.0], [6.034, 6.312, 10.026], [2.449, 12.991, 10.105], [5.436, 0.125, 10.741], [1.859, 6.745, 10.64], [3.972, 2.493, 10.759], [0.385, 9.219, 10.708], [0.56, 2.646, 10.881], [3.788, 9.336, 10.894], [2.222, 4.217, 11.85], [5.458, 10.842, 11.901], [5.741, 4.276, 12.141], [1.967, 10.967, 12.281], [1.016, 0.068, 12.168], [4.242, 6.742, 12.151], [3.819, 0.688, 13.414], [-0.036, 7.272, 12.639], [0.536, 3.21, 12.778], [3.61, 9.823, 12.8], [2.161, 6.342, 12.852], [5.612, 12.989, 12.959], [4.05, 2.921, 13.005], [0.177, 9.481, 12.994], [5.627, 6.011, 13.241], [2.11, 12.756, 13.315], [6.213, 1.884, 13.408], [2.261, 8.536, 13.352], [1.992, 2.572, 13.769], [4.954, 9.052, 13.841], [0.584, 4.965, 13.663], [3.812, 11.514, 13.881], [3.971, 4.922, 14.079], [-0.294, 11.487, 14.4], [4.911, 3.944, 15.884], [7.501, 4.969, 15.727], [5.969, 6.968, 15.959], [10.174, 5.916, 15.865], [8.663, 8.122, 15.704], [7.006, 10.072, 15.985], [5.179, 12.012, 15.833], [4.349, 8.977, 15.867], [9.666, 11.102, 15.802], [7.839, 12.932, 15.694], [6.146, 15.17, 15.639], [10.492, 14.132, 15.737], [9.034, 2.742, 15.839], [4.376, 2.326, 17.952], [7.024, 3.351, 17.974], [5.411, 5.402, 18.005], [9.658, 4.382, 17.965], [8.067, 6.45, 17.99], [6.442, 8.503, 18.056], [4.757, 10.541, 18.008], [10.684, 7.46, 18.011], [9.08, 9.507, 17.991], [7.404, 11.574, 18.033], [5.729, 13.624, 17.937], [10.002, 12.601, 17.97], [8.356, 14.644, 17.945], [4.897, 3.872, 20.201], [7.54, 4.898, 20.201], [5.898, 6.95, 20.201], [10.182, 5.924, 20.201], [8.54, 7.976, 20.201], [6.898, 10.029, 20.201], [5.256, 12.081, 20.201], [4.256, 9.003, 20.201], [9.541, 11.055, 20.201], [7.899, 13.107, 20.201], [6.256, 15.159, 20.201], [10.541, 14.133, 20.201], [9.182, 2.846, 20.201], [4.397, 2.333, 22.424], [7.04, 3.359, 22.424], [5.397, 5.411, 22.424], [9.682, 4.385, 22.424], [8.04, 6.437, 22.424], [6.398, 8.49, 22.424], [4.756, 10.542, 22.424], [10.682, 7.464, 22.424], [9.04, 9.516, 22.424], [7.398, 11.568, 22.424], [5.756, 13.62, 22.424], [10.041, 12.594, 22.424], [8.399, 14.646, 22.424]]}, "notes_on_the_results": {"warnings": ["The ceramic's top, from which the height is taken, is at its highest O, and 0.24 Å above the bare face's. Of the atoms in its outer 1 Å, 3 of 9 O have risen by 0.14 to 0.35 Å and 2 of 2 Ta have risen by 0.20 to 0.27 Å. The rest have kept their heights within 0.1 Å."]}, "run_times": ["search of a film's placings with PET-MAD (124 atoms): 138 s on 16 vCPUs (AMD EPYC).", "r²SCAN+rVV10 relaxation of a slab, 5 runs (52 to 124 atoms): 22 to 569 s each on 16 vCPUs (AMD EPYC, Intel Xeon).", "r²SCAN+rVV10 levels of a slab (124 atoms): 89 s on 16 vCPUs (AMD EPYC)."]}